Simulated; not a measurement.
{"material": "amorphous SiO₂/largely crystalline HfO₂ with an oxide layer of 50% Mg and 50% V, at 3.6×10¹⁴ cations/cm²", "family": "thinner and thicker dipole layers between amorphous silica and largely crystalline hafnia", "design": {"dopant": "V", "codopant": "Mg", "share": 50, "cations": 4}, "added_cations_1e14_per_cm2": {"Mg": 1.81, "V": 1.81}, "method": "Learned potentials made this structure. NEP89 quenched the two films, and PET-MAD relaxed them, and then, with every mass set to 25 u, melted the middle of the stack at 5000 K, held it at 3200 K for 4.5 ps, cooled it to 1400 K in 9 ps and then to 100 K, and relaxed it. r²SCAN at 500 eV (PAW, Γ point, dipole correction) then relaxed it for up to 12 steps, towards 0.12 eV/Å. Atoms tagged 0 stayed where the potentials put them, and those tagged 2 moved as one body. The undoped stacks' and crystalline oxides' values were calculated beforehand in the DFT code, with the same PAW files. A threshold shift is the vacuum step of a blank, which is the same stack with a layer of HfO₂, less this stack's. The blank's layer has as many cations as this one. What HSE06 adds to the blank is taken from a blank with eight. No cell was tested for whether bonds still join the silica to the hafnia.", "check_against_measurements": "At this dose the method failed its check. With La, Al and Y, mean shifts from the blank were 0.165 V off, where predicting no shift gives 0.166, though the three came out in the measured order. From the stack with no layer, which wasn't the check's zero, they were 0.05 V off. The measured values were interpolated or scaled from other doses, and the other elements and quantities are unchecked at this one. Measured with Mg alone, in other stacks: −0.2 V (Ritzenthaler et al., ICICDT 2015) and −0.5 V (Sato et al., VLSI Symposium 2008), both at unknown doses. No measured shift was compared for V.", "limits": "There is no silicon channel, gate metal or fixed charge, and the layer was put at the interface by hand. The potentials have no explicit long-range electrostatics. PET-MAD's energies favour large dipoles more than r²SCAN's do, so it probably exaggerates differences between layers. The slab's free faces can set its gap. The melt's height is fixed by an assumed volume for each oxide, which the added thickness mostly repeats.", "note": "This is one small glass. Its step scatters from glass to glass by 0.6 to 1.2 V, depending on the layer, so only the mean of many is a prediction. A state's shares are as the DFT code divides it among the atoms, and another division would give other shares.", "zero_of_the_shifts": "The blank only adds HfO₂ to HfO₂, which should shift nothing, yet its vacuum step lies 0.21 ± 0.05 V from that of the stack with no layer, for an unknown cause. So the zero of these shifts is unsure by about that much, and those from the blank were mostly more negative than the measured ones. This layer's mean shift is negative from the blank and positive from the stack with no layer, so the calculation doesn't show which way it moves a threshold.", "threshold_shift_of_all_cells_V": {"mean": -0.188, "standard_error": 0.069, "cells": 125, "mean_from_the_stack_with_no_layer": 0.022}, "r2SCAN": {"vacuum_step_hafnia_less_silica_eV": -1.071, "slab_gap_eV": 2.325, "highest_filled_state_shares": {"O": 0.92, "Si": 0.0, "Hf": 0.05, "Mg": 0.0, "V": 0.03}, "lowest_empty_state_shares": {"O": 0.21, "Si": 0.0, "Hf": 0.04, "Mg": 0.0, "V": 0.75}, "threshold_shift_V": -0.392, "largest_force_left_eV_per_angstrom": 0.103, "dopants": {"Mg": {"effective_coordination_number": 5.07, "oxygen_bond_angstrom": 2.097, "share_of_its_oxygens_on_Si": 0.3, "share_of_its_oxygens_on_Hf": 0.8}, "V": {"effective_coordination_number": 3.82, "oxygen_bond_angstrom": 1.728, "share_of_its_oxygens_on_Si": 0.11, "share_of_its_oxygens_on_Hf": 0.78}}, "Si_O_Si_bridges": 44, "oxygens_on_one_Si": 8, "O_O_bonds": 0}, "structure_from_the_learned_potentials": {"cell_angstrom": [10.5, 10.5, 28.0], "elements": "O Si O Si O O Si Si O Si O Si O O O O Si O O O O Si Si O O O Si O O O O O Si O O O O Si O O O O Si O O Si Si Si O O O Si O O Si O O O O O O Si Si O O O O O Si Si Si Si O O O O O Hf O Hf O Hf O O O O Hf O O O Hf O O O Hf Hf O O O O O Hf O O O Hf O O O O O Hf Hf Hf Hf Hf Hf O O Hf O O O O Hf Hf O Hf O O Hf O Hf O O O O Hf Hf Hf O O O O Mg O O Mg O O O O V V O", "tags": "11000111100000111010100001100110101010001001010000001100100111111111110012121112111122121221121111122122122212211212212221221212222211112212121111111111111", "positions_angstrom": [[5.66, 2.926, 18.807], [7.225, 2.277, 11.427], [5.775, 4.204, 5.707], [0.482, 7.724, 6.35], [7.397, 4.171, 7.717], [2.972, 3.787, 10.128], [5.517, 0.118, 10.904], [1.081, 8.706, 11.769], [6.516, 5.595, 13.559], [7.151, 4.893, 6.27], [1.87, 5.605, 8.585], [2.647, 4.184, 8.596], [4.549, 8.046, 6.608], [10.038, 4.964, 7.581], [7.242, 2.743, 9.852], [10.014, 6.272, 12.868], [5.824, 7.116, 10.011], [0.224, 9.252, 5.806], [7.346, 7.75, 10.001], [6.677, 8.81, 7.721], [5.782, 1.561, 11.537], [1.114, 0.074, 6.258], [10.056, 5.0, 5.95], [2.691, 8.866, 8.511], [0.391, 0.531, 7.626], [1.521, 5.025, 11.9], [2.822, 4.079, 11.71], [0.072, 7.45, 7.926], [1.223, 1.496, 5.477], [10.127, 5.52, 10.053], [1.718, 2.238, 14.818], [8.544, 4.627, 5.446], [3.458, 9.239, 9.859], [0.797, 4.043, 5.47], [2.736, 2.657, 12.432], [3.434, 2.932, 5.761], [6.828, 10.215, 10.001], [5.918, 7.465, 7.239], [4.088, 4.281, 7.86], [10.306, 6.548, 5.468], [1.687, 8.123, 13.161], [8.363, 1.619, 7.811], [0.286, 5.98, 8.606], [7.287, 3.386, 12.598], [2.669, 10.062, 6.312], [7.138, 4.116, 14.055], [9.507, 0.617, 8.434], [7.537, 9.067, 9.066], [5.611, 6.534, 8.531], [2.092, 7.518, 6.298], [8.942, 9.605, 8.539], [4.738, 3.371, 6.664], [8.406, 1.219, 11.843], [10.041, 1.096, 9.911], [7.131, 2.637, 8.201], [1.788, 3.089, 7.723], [1.92, 4.898, 15.231], [5.706, 2.26, 7.434], [6.842, 6.506, 6.302], [8.534, 4.57, 14.722], [4.27, 0.132, 9.834], [9.925, 0.796, 11.501], [5.147, 5.933, 12.736], [5.767, 6.158, 11.262], [4.066, 4.778, 12.476], [2.442, 9.376, 11.13], [4.532, 8.079, 10.181], [0.418, 1.601, 12.5], [1.841, 1.652, 13.297], [0.288, 6.002, 11.476], [1.808, 2.898, 6.086], [3.081, 8.616, 6.946], [8.911, 0.219, 18.91], [2.026, 9.058, 22.55], [9.167, 5.369, 18.939], [5.526, 9.056, 22.546], [5.703, 1.047, 14.368], [0.272, 6.626, 18.388], [0.795, 7.434, 10.849], [3.777, 2.658, 22.112], [2.1, 0.56, 18.764], [3.63, 6.622, 18.413], [6.629, 7.806, 17.314], [4.441, 5.787, 16.577], [3.779, 4.128, 20.721], [7.278, 4.127, 20.73], [5.519, 4.027, 17.008], [2.035, 6.615, 22.495], [5.456, 5.679, 18.905], [0.276, 4.131, 20.734], [7.276, 2.654, 22.117], [1.787, 8.02, 18.475], [5.514, 0.207, 18.927], [9.026, 6.614, 22.502], [4.066, 1.517, 18.384], [2.24, 9.478, 17.14], [5.697, 1.822, 16.841], [3.734, 0.376, 16.7], [2.013, 5.466, 18.832], [2.03, 3.806, 22.542], [7.28, 1.402, 20.531], [3.631, 9.106, 13.327], [3.784, 6.656, 20.536], [0.268, 1.405, 20.536], [0.67, 3.117, 17.108], [5.529, 5.245, 21.018], [0.274, 9.376, 20.736], [7.279, 6.654, 20.54], [2.555, 0.24, 13.507], [3.775, 9.376, 20.73], [9.024, 3.805, 22.55], [10.493, 1.274, 18.207], [5.25, 7.499, 15.792], [3.778, 7.907, 22.123], [0.791, 6.83, 14.847], [0.276, 7.91, 22.13], [9.026, 5.246, 21.026], [4.074, 8.25, 17.374], [5.527, 1.362, 22.482], [7.276, 7.906, 22.126], [3.775, 1.401, 20.53], [9.057, 7.786, 17.984], [7.278, 9.374, 20.732], [5.528, 6.612, 22.496], [8.282, 8.671, 16.34], [0.275, 2.658, 22.12], [8.783, 2.427, 17.651], [5.527, 10.49, 21.013], [0.278, 6.657, 20.544], [9.024, 9.057, 22.554], [2.025, 10.493, 21.019], [5.524, 3.804, 22.543], [7.427, 6.398, 18.474], [7.102, 7.788, 14.947], [5.093, 9.659, 12.141], [4.681, 9.3, 15.029], [2.024, 1.366, 22.487], [9.024, 10.494, 21.02], [7.196, 1.377, 18.365], [2.029, 5.247, 21.02], [6.031, 3.629, 15.099], [9.022, 1.363, 22.493], [0.022, 5.913, 16.546], [3.426, 3.204, 17.062], [8.367, 6.56, 14.0], [0.376, 10.368, 16.904], [1.982, 8.096, 15.683], [9.172, 4.218, 16.696], [4.476, 7.13, 13.619], [9.63, 7.9, 15.016], [7.3, 4.941, 17.138], [7.195, 10.409, 16.472], [1.976, 3.441, 16.053], [5.53, 0.373, 15.766], [10.322, 9.722, 11.78]]}, "structure_after_r2SCAN": {"cell_angstrom": [10.5, 10.5, 28.0], "elements": "O Si O Si O O Si Si O Si O Si O O O O Si O O O O Si Si O O O Si O O O O O Si O O O O Si O O O O Si O O Si Si Si O O O Si O O Si O O O O O O Si Si O O O O O Si Si Si Si O O O O O Hf O Hf O Hf O O O O Hf O O O Hf O O O Hf Hf O O O O O Hf O O O Hf O O O O O Hf Hf Hf Hf Hf Hf O O Hf O O O O Hf Hf O Hf O O Hf O Hf O O O O Hf Hf Hf O O O O Mg O O Mg O O O O V V O", "tags": "11000111100000111010100001100110101010001001010000001100100111111111110012121112111122121221121111122122122212211212212221221212222211112212121111111111111", "positions_angstrom": [[5.548, 3.077, 18.636], [7.195, 2.314, 11.396], [5.775, 4.204, 5.707], [0.482, 7.724, 6.35], [7.397, 4.171, 7.717], [2.971, 3.801, 10.127], [5.496, 0.176, 10.842], [1.037, 8.743, 11.655], [6.476, 5.691, 13.48], [7.151, 4.893, 6.27], [1.87, 5.605, 8.585], [2.647, 4.184, 8.596], [4.549, 8.046, 6.608], [10.038, 4.964, 7.581], [7.257, 2.773, 9.831], [9.977, 6.353, 12.789], [5.803, 7.137, 9.998], [0.224, 9.252, 5.806], [7.33, 7.762, 10.016], [6.677, 8.81, 7.721], [5.74, 1.628, 11.46], [1.114, 0.074, 6.258], [10.056, 5.0, 5.95], [2.691, 8.866, 8.511], [0.391, 0.531, 7.626], [1.515, 5.09, 11.872], [2.789, 4.103, 11.703], [0.072, 7.45, 7.926], [1.223, 1.496, 5.477], [10.103, 5.511, 10.034], [1.608, 2.306, 14.771], [8.544, 4.627, 5.446], [3.464, 9.289, 9.829], [0.797, 4.043, 5.47], [2.65, 2.675, 12.397], [3.434, 2.932, 5.761], [6.815, 10.235, 9.969], [5.918, 7.465, 7.239], [4.088, 4.281, 7.86], [10.306, 6.548, 5.468], [1.637, 8.148, 13.034], [8.363, 1.619, 7.811], [0.286, 5.98, 8.606], [7.268, 3.467, 12.513], [2.669, 10.062, 6.312], [7.105, 4.21, 13.959], [9.507, 0.617, 8.434], [7.537, 9.067, 9.066], [5.611, 6.534, 8.531], [2.092, 7.518, 6.298], [8.942, 9.605, 8.539], [4.738, 3.371, 6.664], [8.34, 1.223, 11.83], [10.01, 1.137, 9.9], [7.131, 2.637, 8.201], [1.788, 3.089, 7.723], [1.822, 4.997, 15.079], [5.706, 2.26, 7.434], [6.842, 6.506, 6.302], [8.5, 4.668, 14.608], [4.262, 0.184, 9.757], [9.861, 0.818, 11.479], [5.078, 5.969, 12.686], [5.664, 6.129, 11.194], [4.028, 4.775, 12.5], [2.411, 9.441, 11.067], [4.537, 8.132, 10.156], [0.325, 1.626, 12.491], [1.751, 1.687, 13.27], [0.277, 6.042, 11.424], [1.808, 2.898, 6.086], [3.081, 8.616, 6.946], [8.792, 0.341, 18.696], [1.908, 9.196, 22.346], [9.054, 5.509, 18.733], [5.408, 9.194, 22.342], [5.479, 1.245, 14.208], [0.168, 6.77, 18.208], [0.772, 7.46, 10.743], [3.659, 2.796, 21.908], [1.981, 0.69, 18.564], [3.51, 6.76, 18.223], [6.547, 8.027, 17.174], [4.339, 5.931, 16.396], [3.661, 4.266, 20.517], [7.161, 4.265, 20.526], [5.422, 4.188, 16.857], [1.917, 6.753, 22.29], [5.351, 5.823, 18.702], [0.158, 4.269, 20.53], [7.158, 2.792, 21.913], [1.685, 8.159, 18.291], [5.398, 0.346, 18.724], [8.908, 6.752, 22.298], [3.959, 1.666, 18.205], [2.138, 9.611, 16.958], [5.571, 1.975, 16.681], [3.623, 0.519, 16.508], [1.899, 5.596, 18.632], [1.912, 3.945, 22.338], [7.163, 1.54, 20.326], [3.553, 9.166, 13.224], [3.667, 6.794, 20.332], [0.151, 1.543, 20.332], [0.561, 3.269, 17.012], [5.411, 5.383, 20.814], [0.156, 9.514, 20.532], [7.162, 6.792, 20.335], [2.444, 0.267, 13.472], [3.657, 9.514, 20.525], [8.907, 3.943, 22.346], [10.379, 1.394, 18.02], [5.199, 7.641, 15.673], [3.66, 8.045, 21.919], [0.709, 6.948, 14.7], [0.158, 8.048, 21.926], [8.909, 5.384, 20.822], [3.986, 8.396, 17.22], [5.41, 1.5, 22.278], [7.159, 8.044, 21.922], [3.658, 1.539, 20.326], [8.972, 7.926, 17.789], [7.161, 9.512, 20.528], [5.41, 6.75, 22.292], [8.213, 8.863, 16.171], [0.157, 2.796, 21.916], [8.661, 2.564, 17.461], [5.41, 10.628, 20.809], [0.161, 6.795, 20.34], [8.907, 9.195, 22.35], [1.907, 10.631, 20.815], [5.406, 3.942, 22.339], [7.325, 6.573, 18.282], [7.05, 7.921, 14.81], [5.038, 9.739, 12.074], [4.646, 9.412, 14.883], [1.907, 1.504, 22.283], [8.907, 10.632, 20.816], [7.087, 1.506, 18.168], [1.912, 5.385, 20.816], [5.978, 3.726, 14.973], [8.905, 1.501, 22.289], [-0.067, 6.038, 16.378], [3.319, 3.355, 16.914], [8.307, 6.671, 13.909], [0.253, 10.489, 16.714], [1.928, 8.225, 15.511], [9.077, 4.377, 16.584], [4.41, 7.206, 13.504], [9.574, 8.046, 14.873], [7.188, 5.137, 16.933], [7.081, 10.581, 16.244], [1.86, 3.57, 15.94], [5.386, 0.539, 15.6], [10.268, 9.738, 11.701]]}, "run_times": ["melt and quench of 2 cells with the learned potential PET-MAD, 64 runs (155 atoms): 1,816 to 5,618 s each on 4 vCPUs (AMD EPYC, Intel Xeon).", "r²SCAN relaxation, 128 runs (155 atoms): 90 to 798 s each on 16 vCPUs (AMD EPYC, Intel Xeon).", "HSE06 single point, 4 runs (155 atoms): 434 to 780 s each on 16 vCPUs (AMD EPYC)."]}